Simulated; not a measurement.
{"formula": "Zr2Fe3Cu", "space_group": "P6_3/mmc", "property": "optical response and colour of a metal", "method": {"name": "r²SCAN", "program": "dft", "known_error": "In our tests on 21 metals, its reflectance near 633 nm missed the measured one by 4 percentage points in the median, but by 19 to 28 in copper, TiN and AuAl₂, and in an earlier test by 38 in VN."}, "notes": ["The spectrum is that of independent particles, without local fields or spin–orbit coupling. The free electrons' damping isn't calculated, but taken as 0.1 eV. The transitions between bands are smeared by 0.1 eV, and their lifetimes, which would smooth peaks and dips, are left out.", "A reflectance is a flat surface's at normal incidence, and the colour is that of its mirror reflection in daylight. They and ε are means over polarisations. The film is free-standing and has that mean ε, and the sunlight is AM1.5G. The sphere is far smaller than the wavelength, and a value for a range is a mean over photon energy.", "These are the figures of the magnetic order that is given, and can change much with that order. The plasma energy and colour can be far off if the moments are false.", "The lowest plasmon is taken as the first energy at which ε₁ rises through zero with an ε₂ under 2, or under 5 if that zero is sharp. The strongest peak of energy loss can lie far higher. Over 8 eV ε₁ often grazes zero, so the plasmon can be many eV wide, and another zero could have counted. Its energy hasn't been tested against measurement.", "The remaining notes are on the crystal's structure and ground state.", "r²SCAN puts the magnetic metals Cr, Fe and Co too low in energy beside many of their compounds, so one that has been made can seem unstable, most of all where that element is among its competing phases.", "r²SCAN can give a metal moments that are too large, or that the real one lacks, and can choose the wrong order."], "values": {"unscreened_plasma_energy_of_free_electrons_eV": 2.23, "least_unscreened_plasma_energy_over_polarisations_eV": 2.13, "polarisation_of_plasmon_and_onset": "none, as they are those of the mean ε", "lowest_plasmon_eV": 16.57, "interband_onset_eV": null, "reflectance_percent": {"450 nm": 61, "550 nm": 59, "633 nm": 60, "650 nm": 62}, "permittivity_at_633_nm": {"ε1": -3.7, "ε2": 26}, "interband_ε2": {"0.5 eV": 80, "0.75 eV": 59, "1 eV": 61, "1.25 eV": 49, "1.5 eV": 39, "2 eV": 25, "3 eV": 16, "5 eV": 9.6}, "plasmonic_quality_−ε1/ε2_at_633_nm": 0.14, "colour_CIELAB": {"L*": 81, "a*": 1, "b*": -1, "C*": 1}, "sunlight_absorbed_by_an_opaque_piece_percent": 37, "daylight_through_a_10_nm_film_percent": 17, "width_of_hyperbolic_range_eV": 0.0, "absorption_of_a_small_sphere_in_water_um2_per_um3": {"400 to 700 nm": 12, "700 to 1350 nm": 3.4}, "mean_interband_ε2_from_800_to_2500_nm": 57}, "structure": {"cell": {"a": 4.972, "c": 8.275}, "sites": [["Zr", "4f", "1/3", "2/3", 0.0637], ["Fe", "6h", 0.8308, 0.6616, 0.25], ["Cu", "2a", 0, 0, 0]], "relaxed_in": "r²SCAN", "starting_structure": "a calculated one from the Alexandria database"}, "ground_state": {"method": "r²SCAN", "program": "dft", "energy_above_hull_meV_per_atom": 64, "magnetic_order": "antiferromagnetic"}, "notes_on_the_results": {"notes": ["The free electrons' plasma energy is 2.23 eV (2.3 across c and 2.1 along c). The mean ε₁ first rises through zero at 0.23 eV, but with an ε₂ of 122 that is too damped to count as a plasmon. The lowest zero that is sharp, or has little loss, is the plasmon at 16.57 eV.", "The mean ε₂ of the transitions between bands is already over 1 at 0.3 eV, the lowest energy that is looked at, so no onset is given. A clear window, in which it stays under 1 just above the plasmon, is looked for only where the plasmon lies under 5 eV.", "At 633 nm, depending on the polarisation, it reflects 61% across c and 59% along c, a contrast of 3 points by the unrounded values.", "The absorption of a small sphere of it in water has no strong, clear peak between 0.5 and 5 eV, but rises to 56 μm² per μm³ by 5 eV. The sphere's plasmon needs ε₁ near −3.5 and a small ε₂.", "From 1.22 eV to 1.68 eV, ε₁ is negative for one polarisation and positive for another, and that is the widest of several such stretches. But to count as hyperbolic it has to be larger in size than ε₂ in both, and no such range is 0.05 eV wide. Within that stretch it comes nearest at 1.41 eV, where ε is −7.5 + 43i across c and 7.0 + 39i along c."]}, "run_times": {"this_property": ["r²SCAN single point with independent-particle optics (12 atoms, 600 k-points, 197 bands, k·p interpolation between the k-points, spin-polarised): 1.8 min on 16 vCPUs (AMD EPYC)."]}}